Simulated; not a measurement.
{"film": "amorphous In–Ga–Zn oxide (In:Ga:Zn = 10:1:1)", "defect": "one H in an oxygen vacancy", "method": "Plane-wave PAW DFT in VASP 6.6.1, with the potentials In_d, Ga_d_GW, Zn, O and H, at 450 eV, in a periodic amorphous cell of about 72 metal atoms, made self-consistent at the one k-point (¼, ¼, ¼). Each run begins with a rough one in PBEsol, which in a charged cell gives a BRMIX warning, as it starts from neutral atoms. Every run is a single point at a structure that r²SCAN relaxed in our DFT code, in a cell that a learned potential had quenched. A defect's structure is a minimum from a search about one site. It needn't be the lowest there, nor its charge the stable one. The cell has one defect for about 100 O, and a uniform background cancels any charge. Its O are matched to the perfect film's by the least movement, which also names any vacant site, and a distance from the defect is from the nearest of that site and its H. r²SCAN and LAK are meta-GGAs, and HSE06 is a screened hybrid. A quadrupole coupling, as NMR sees it, is C_Q = eQV_zz/h, where V_zz is the largest principal value in size of the electric field gradient at the nucleus, with the atoms at rest and no spin. η is that tensor's asymmetry, from 0 to 1, and near 1 the sign of C_Q means little. Q is 2.85783 for ²H, −25.58 for ¹⁷O, 772 for ¹¹⁵In, 107 for ⁷¹Ga and 122 for ⁶⁷Zn, in mb (Pyykkö, Mol. Phys. 116, 1328, 2018), the last good to 8%. The cores are frozen, so their polarisation is left out. The atoms described are any H, any hydroxyl's O, the nearest metal to any H on metal and, where electrons are trapped, the nearby metal or pair of metals whose spheres gain most s electrons in r²SCAN. Beside an H, those must also match the metals that hold the electrons in our DFT code. If that leaves no O or no metal, the most changed one is added, which is that within 4 Å whose 1s level the defect moves most, up or down. In, Ga and Zn count as bonded to O within 2.65, 2.35 and 2.5 Å, and to H within 2.45, 2.2 and 2.25, and H to O within 1.3.", "film's_making": "The film is modelled by 7 cubic, periodic and stoichiometric cells of 177 atoms, with no surface and no hydrogen of their own. A learned potential cooled each from a melt, at 30 K/ps from 1,900 to 700 K, at no pressure. Most compositions were cooled more slowly, but those like this one then tend to crystallise. 1 more of this film's cells was dropped for beginning to crystallise. r²SCAN relaxed the cells to zero pressure, though a cube keeps a shear stress of about 1 GPa, and aged them: it put a vacancy (neutral, and +2) or a proton at each O, or a hydride beside each metal atom, relaxed, undid that and relaxed again, and kept any form that was over 0.04 eV lower with no O–O or metal–metal bond. A wider search can still find lower ones. A sputtered or ALD film isn't made so, and its structure may differ.", "known_errors": "Against PySCF's r²SCAN with all electrons in 11 small molecules, the gradients at In, Ga and Zn were on average 10 to 12% too small with the usual potentials, and 2 to 4% with semicore ones, which free the next s and p shells. With either they were about 4% too small at O, and 3% too large at H. In four cells of amorphous InGaZnO₄, semicore potentials raised In's by 10%, Ga's by 9% and Zn's by 4%. No value here is corrected for that. In five defects' cells with the usual potentials, a cutoff of 600 eV or four k-points moved an element's in r²SCAN by under 1% on average. No larger cell was tried, and no second code has repeated a film.", "lab_check": "Against seven measured couplings of Zn, Ga and O in crystalline oxides and hydroxides, r²SCAN's median miss was 20%, which misses our bar of 15%, LAK's 20% and HSE06's 18%. r²SCAN's were 20 to 26% too small at three Ga, 43% at the one Zn, and up to 17% too large at three O. With semicore potentials, which we tried afterwards, its median miss was 18%. We found none at In or H, or in a film.", "series": "Quadrupole couplings: single H atoms in oxygen vacancies in amorphous In–Ga–Zn oxide (In:Ga:Zn = 10:1:1)", "cell": {"name": "cell 5, site 167", "atoms_with_no_defect": "In60 Ga6 Zn6 O105", "side_Å": 13.35, "film's_density_g/cm³": 6.57}, "charge": "−1", "hydrogen_is": "H on metal", "metals_about_the_vacant_site_in_the_perfect_film": "In3Zn", "atoms_within_4_Å_of_the_defect_or_described_below,_by_their_numbers_in_this_cell,_xyz_in_Å": "the vacant site: -0.10 0.28 -1.02; H 176: 0.00 0.00 0.00; Zn 69: 1.61 0.13 0.31; In 7: -1.32 -1.33 0.68; In 32: 0.16 0.33 -3.09; In 6: -1.31 1.97 -1.27; O 145: 0.39 -1.93 1.78; O 121: -1.42 2.14 0.78; O 106: 1.29 1.04 2.15; O 172: -0.73 -2.46 -0.95; O 86: 2.41 -1.62 -0.36; O 117: -3.05 -0.43 0.24; In 24: 0.20 -0.29 3.23; O 87: 2.98 1.39 -0.20; O 108: -3.06 1.12 -2.21; O 110: 1.77 -1.07 -3.43; O 93: 0.51 3.53 -1.66; In 21: 1.01 -3.29 0.01; O 123: -1.84 -0.08 2.91; In 11: 0.12 2.78 2.09; Zn 70: 2.25 3.09 -0.80; In 9: -3.10 1.19 1.63; O 81: -1.19 0.08 -4.75", "about_this_form": ["In r²SCAN this form's highest filled level lies over the conduction edge or within 0.3 eV of it, so in a larger cell the band may take its electrons.", "Its H is bonded as at charge +1, and metals nearby trap the two further electrons. Except in Ga-rich films with no In, such forms nearly always lie over their site's form at +1 in HSE06, even with the Fermi level at the conduction edge."], "nuclei": [{"nucleus": "²H of atom 176", "is": "an H on metal", "neighbours_(and_how_many_O_each_metal_has)": "Zn at 1.65 Å (3 O), In at 1.99 Å (5 O); nearest O at 2.65 and 2.68 Å", "C_Q_MHz": {"r²SCAN": 0.058, "LAK": 0.059, "HSE06": 0.06}, "η": {"r²SCAN": 0.4, "LAK": 0.41, "HSE06": 0.39}}, {"nucleus": "¹⁷O of atom 172", "is": "the most changed O within 4 Å", "neighbours_(and_how_many_O_each_metal_has)": "In at 2.04 Å (5 O), In at 2.07 Å (5 O), In at 2.15 Å (6 O)", "from_the_defect_Å": 2.74, "in_the_perfect_film": "In at 2.08 Å (5 O), In at 2.09 Å (5 O), In at 2.19 Å (5 O), In at 2.39 Å (6 O)", "moved_from_there_Å": 0.41, "in_the_perfect_film_in_r²SCAN": {"C_Q_MHz": -2.26, "η": 0.96}, "C_Q_MHz": {"r²SCAN": 4.48, "LAK": -4.17, "HSE06": 4.75}, "η": {"r²SCAN": 0.98, "LAK": 0.99, "HSE06": 0.98}}, {"nucleus": "⁶⁷Zn of atom 69", "is": "the nearest metal to an H on metal", "neighbours": "O at 1.92, 2.04 and 2.07 Å; H at 1.65 Å; nearest metal Zn at 3.22 Å", "from_the_defect_Å": 1.65, "in_the_perfect_film": "O at 1.92, 1.99, 2.01 and 2.03 Å; nearest metal Zn at 3.10 Å", "moved_from_there_Å": 0.26, "in_the_perfect_film_in_r²SCAN": {"C_Q_MHz": 19.1, "η": 0.24}, "C_Q_MHz": {"r²SCAN": 28.4, "LAK": 29.1, "HSE06": 28.8}, "η": {"r²SCAN": 0.63, "LAK": 0.63, "HSE06": 0.66}}, {"nucleus": "¹¹⁵In of atom 32", "is": "a metal with a share of the trapped electrons", "neighbours": "O at 2.15, 2.16 and 2.24 Å; nearest metal In at 2.85 Å", "from_the_defect_Å": 2.09, "in_the_perfect_film": "O at 2.07, 2.08, 2.13, 2.19 and 2.56 Å; nearest metal In at 3.29 Å", "moved_from_there_Å": 1.23, "s_electrons_gained_in_r²SCAN": 0.2, "in_the_perfect_film_in_r²SCAN": {"C_Q_MHz": 237, "η": 0.37}, "C_Q_MHz": {"r²SCAN": 330, "LAK": -342, "HSE06": -349}, "η": {"r²SCAN": 0.99, "LAK": 0.94, "HSE06": 0.98}}, {"nucleus": "¹¹⁵In of atom 6", "is": "a metal with a share of the trapped electrons", "neighbours": "O at 2.06, 2.16, 2.18 and 2.43 Å; nearest metal In at 2.85 Å", "from_the_defect_Å": 2.09, "in_the_perfect_film": "O at 2.05, 2.13, 2.16, 2.19 and 2.28 Å; nearest metal In at 3.20 Å", "moved_from_there_Å": 0.2, "s_electrons_gained_in_r²SCAN": 0.07, "in_the_perfect_film_in_r²SCAN": {"C_Q_MHz": 159, "η": 0.36}, "C_Q_MHz": {"r²SCAN": -224, "LAK": -230, "HSE06": -233}, "η": {"r²SCAN": 0.54, "LAK": 0.54, "HSE06": 0.56}}], "other_atoms_within_4_Å": {"columns": "the atom (and its neighbours), its distance from the defect in Å, C_Q in MHz in the perfect film in r²SCAN, the same here in r²SCAN, LAK and HSE06, and η here in r²SCAN", "rows": ["In 7 (5 O and 1 H, was 5 O) 1.99 -374 -304 -301 -324 0.14", "O 145 (In3Zn) 2.65 3.45 2.07 1.97 2.19 0.46", "O 121 (In3) 2.68 4.64 5.69 5.27 5.95 0.11", "O 106 (In2Zn) 2.71 4.76 4.18 3.93 4.37 0.18", "O 86 (In3Zn) 2.92 2.63 2.75 2.64 2.78 0.21", "O 117 (In3) 3.09 3.73 2.94 2.72 3.08 0.25", "In 24 (5 O) 3.25 200 188 186 198 0.98", "O 87 (InZn3) 3.29 -2.08 -1.80 -1.80 -1.87 0.94", "O 108 (In2Zn) 3.30 -5.97 -5.21 -4.80 -5.53 0.73", "O 110 (In4) 3.34 -2.66 -2.54 2.40 -2.66 0.99", "O 93 (In3Zn) 3.37 -3.07 2.93 2.66 3.14 0.78", "In 21 (6 O) 3.44 -131 154 151 163 0.36", "O 123 (In4, was In3) 3.44 5.02 4.30 3.97 4.58 0.29", "In 11 (5 O) 3.48 202 -166 -165 -176 0.85", "Zn 70 (4 O) 3.66 19.3 21.0 21.4 21.4 0.68", "In 9 (6 O) 3.70 -101 -101 -99 -106 0.43", "O 81 (In3Zn) 3.89 -4.30 3.22 3.04 3.39 0.59"]}, "run_times": ["r²SCAN ground state, with core levels and field gradients, in VASP, 2 runs (177 atoms): 831 to 917 s each on 16 vCPUs (AMD EPYC).", "LAK ground state, with core levels and field gradients, in VASP (177 atoms): 701 s on 16 vCPUs (Intel Xeon).", "HSE06 ground state, with core levels and field gradients, in VASP (177 atoms): 2,794 s on 16 vCPUs (AMD EPYC)."]}